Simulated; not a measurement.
{"formula": "ZnVO(PO4)", "space_group": "C2/c", "property": "band gap and magnetic moments under pressure", "method": {"name": "r²SCAN+U (U = 1 eV on V), from cells of slightly less and more volume with the shape and atoms relaxed, at 0 K", "program": "dft", "known_error": "In our tests of r²SCAN on nine mostly stiff crystals without moments, the gap's dE/d ln V was on average 1.0 eV from the measured one and its dE/dP 7 meV per GPa, though a soft crystal's error per GPa can be many times that, and those tests say nothing of a magnet's slopes."}, "notes": ["The remaining notes are on the crystal's structure and ground state.", "In our tests on oxides, the gap in r²SCAN with a U missed measured ones by 0.5 eV on average, and was about as often too wide as too narrow.", "r²SCAN+U can choose the wrong magnetic order, or give one to a crystal that really has none."], "caution": "Some of these results are doubtful; see the notes after them.", "structure": {"cell": {"a": 7.268, "b": 8.1, "c": 7.074, "beta": 118.06}, "sites": [["Zn", "4e", 0, 0.3139, 0.25], ["V", "4a", 0, 0, 0], ["P", "4e", 0, 0.6428, 0.25], ["O", "4e", 0, 0.0865, 0.25], ["O", "8f", 0.0209, 0.2521, 0.5819], ["O", "8f", 0.1831, 0.4841, 0.8541]], "relaxed_in": "r²SCAN+U (U = 1 eV on V)", "starting_structure": "a calculated one from the Materials Project"}, "values": {"gap_slope_with_pressure_meV_per_GPa": -1.7, "gap_slope_with_log_volume_eV": 0.25, "least_direct_gap_slope_with_log_volume_eV": -0.5, "log_moment_slope_with_log_volume": 0.2, "hydrostatic_bulk_modulus_GPa": 143}, "ground_state": {"method": "r²SCAN+U", "program": "dft", "energy_above_hull_meV_per_atom": 24, "band_gap_eV": 1.23, "magnetic_order": "antiferromagnetic"}, "notes_on_the_results": {"notes": ["With 2% less and more volume (steps of 0.02 in ln V), and the shape and atoms relaxed, in the same magnetic order, the pressure changes by +2.96 and −2.76 GPa, which is a bulk modulus of 143 GPa. Each 1% of volume changes a by 0.53%, b by 0.15% and c by 0.41%, and the angles too.", "The r²SCAN+U gap changes by −5 meV when squeezed and by +5 meV when stretched, so dE/d ln V is 0.25 eV and dE/dP is −1.7 meV per GPa.", "The least direct gap changes by +11 meV when squeezed and by −9 meV when stretched, so its dE/d ln V is −0.50 eV and its dE/dP is 3.5 meV per GPa.", "The integral of the spin density's size, which is 0.27 μB per atom, changes by −0.39% when squeezed and by +0.41% when stretched, so d ln m/d ln V is 0.20.", "Its elastic constants didn't settle whether the structure is mechanically stable, and these results are for it with its symmetry kept.", "A slope of under 1 eV in the volume is within the method's error, so even its sign is unsure."]}, "run_times": {"this_property": ["r²SCAN+U relaxation in a fixed cell, 9 runs (32 atoms, 120 k-points, spin-polarised): from 34 s (2 steps) to 81 s (5 steps) on 16 vCPUs (AMD EPYC), summing to 9.4 min.", "r²SCAN+U single point with band energies, 3 runs (32 atoms, 120 k-points, bands at 39 k-points, spin-polarised): 36 to 39 s each on 16 vCPUs (AMD EPYC), summing to 1.9 min.", "Together these used 3.0 vCPU-hours."]}}